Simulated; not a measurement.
{"formula": "IrInH6", "space_group": "C2", "property": "spin–orbit splittings at the band edges", "method": {"name": "r²SCAN with spin–orbit coupling", "program": "dft", "known_error": "In our tests on 11 semiconductors with no atom heavier than tellurium, r²SCAN's split-off energies were typically 5% under the measured ones (in Carrier and Wei, arXiv:cond-mat/0403409), while its gaps are usually too narrow, and its spin splittings have had only one test against measurement (Sakano et al., arXiv:1205.3005)."}, "notes": ["The bands, and so the gap, were made self-consistent with spin–orbit coupling, with no atom moved.", "Coordinates of k are in the reciprocal axes of the conventional cell.", "The remaining notes are on the crystal's structure and ground state.", "The gap in r²SCAN+rVV10 is typically 20 to 30% too narrow, by our tests.", "With spin–orbit coupling a gap in r²SCAN+rVV10 is usually too narrow, so it needn't be nearer the real one than the gap without."], "values": {"r²SCAN_gap_without_the_coupling_eV": 2.91, "r²SCAN_gap_with_the_coupling_eV": 2.78, "valence_top_at": "Γ", "conduction_bottom_at": "near k = (0.78, 0.01, −0.43)", "valence_spin_splitting_meV": 0, "valence_spin_splitting_coefficient_α_eV_Å": 0.1, "conduction_spin_splitting_meV": 51}, "structure": {"cell": {"a": 4.713, "b": 7.943, "c": 4.848, "beta": 115.84}, "sites": [["Ir", "2a", 0, 0, 0], ["In", "2a", 0, 0.663, 0], ["H", "4c", 0.1627, 0.9666, 0.7652], ["H", "4c", 0.1882, 0.1492, 0.2504], ["H", "4c", 0.2775, 0.884, 0.2628]], "relaxed_in": "r²SCAN+rVV10", "starting_structure": "a guess, made by putting other elements into another crystal's structure, and relaxing or resizing it with learned potentials"}, "ground_state": {"method": "r²SCAN+rVV10", "program": "dft", "energy_above_hull_meV_per_atom": 0, "magnetic_order": "none"}, "notes_on_the_results": {"notes": ["Without the coupling, neither edge is a threefold level that lies clear of the other bands, so no split-off energy is given.", "Spins at the valence edge: the band's two branches lie within 1 meV of each other. Near Γ they part by 2αk, with a linear coefficient α of 0.10 eV Å along [0 1 0], 0.08 roughly along [3 0 1], and next to nothing at right angles to both. The spins mix Rashba's pattern with a radial one. Their component along any one axis makes up at most 67% of their squared length, with each direction of k weighted by its splitting squared. But the spin–orbit field that splits the branches keeps less to one axis than the spins do, since they follow it more fully along some axes than along others. The field's share, which is the largest α² over the sum of α² along α's three principal axes, is 60%, and counts as the overall share. Rashba's pattern makes up 25% of the spins' squared length, with the same weights.", "Spins at the conduction edge: the band's two branches lie 51 meV apart, with their spins along [2 0 −1]. The edge is a valley away from the k-points at which time reversal makes them meet, so it has no linear coefficient. Of such points the band comes nearest to the edge at the zone-boundary point k = (0, 1, 0.5), 105 meV higher, near which its branches part by 2αk, with α of 0.20 eV Å along [3 0 2], 0.06 along [0 1 0], and next to nothing at right angles to both."]}, "run_times": {"this_property": ["r²SCAN single point, 2 runs (8 atoms): 4 s (5×5×5 k-mesh) and 11 s (8×8×8 k-mesh) on 4 vCPUs (Intel Xeon).", "r²SCAN single point with band energies, 3 runs (8 atoms, 5×5×5 k-mesh): from 4 s (bands at 20 k-points) to 8 s (bands at 216 k-points) on 4 vCPUs (Intel Xeon), summing to 17 s.", "r²SCAN+SOC single point with band energies (8 atoms, 5×5×5 k-mesh, with a search for the band edges over many further k-points): 7 s on 16 vCPUs (AMD EPYC).", "Together these used 4.0 vCPU-minutes."]}}